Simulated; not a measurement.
{"formula": "K2PdBr6", "space_group": "Fm-3m", "property": "Bader charges", "method": {"name": "r²SCAN+rVV10, with Bader's analysis of the density", "program": "our DFT code", "known_error": "In our tests on over 100 crystals, our DFT code's and VASP's mean charges of an element differed by 0.01 e in the median, and by about 0.3 e at most, in perchlorates, where our DFT code's match a calculation with all the electrons."}, "notes": ["A Bader charge is not an oxidation state: in a salt it's usually smaller, and in an alloy it also counts how the atoms share the space.", "Our own script averages the atoms' charges, and gives any maximum of the density on a bond between two like atoms of a non-metal or metalloid to those atoms."], "caution": "The crystal's structure or ground state is in some doubt; see the notes after the results.", "values": {"mean_charges_e": {"K": 0.87, "Pd": 0.71, "Br": -0.41}, "mean_basin_volumes_Å3": {"K": 22.1, "Pd": 14.0, "Br": 34.3}}, "structure": {"cell": {"a": 10.183}, "sites": [["K", "8c", 0.25, 0.25, 0.25], ["Pd", "4a", 0, 0, 0], ["Br", "24e", 0.2432, 0, 0]], "relaxed_in": "r²SCAN+rVV10", "starting_structure": "a calculated one from the Materials Project"}, "ground_state": {"method": "r²SCAN+rVV10", "program": "our DFT code", "energy_above_hull_meV_per_atom": 0, "magnetic_order": "none"}, "notes_on_the_results": {"notes": ["The remaining notes are on the crystal's structure and ground state.", "In r²SCAN+rVV10, a gap as narrow as this crystal's is often half the real one, or less."]}, "run_times": {"this_property": ["Our DFT code, r²SCAN+rVV10 single point with Bader charges (9 atoms, 5×5×5 k-mesh): 26 s on 4 vCPUs (Intel Xeon)."]}}